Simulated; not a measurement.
{"formula": "Sc2NiRhIn4", "space_group": "Amm2", "property": "plasma frequency and Fermi velocity", "method": {"name": "r²SCAN", "program": "The DFT code and BoltzTraP2 26.3.1", "known_error": "In our tests on 28 metals, its plasma frequencies missed the measured ones by 13% in the median and were mostly too high, most of all in the magnets Fe and FeSn, at 1.7 and 2.6 times the measured."}, "notes": ["BoltzTraP2 interpolated the bands from 1540 irreducible k-points. The sums over the Fermi surface are at 300 K, without spin–orbit coupling. The plasma frequency is Drude's, unscreened. All electrons are taken to have one mean free path λ, which isn't calculated. Correlations that make electrons heavier are left out."], "structure": {"cell": {"a": 7.466, "b": 4.217, "c": 9.957}, "sites": [["Sc", "2a", 0, 0, 0], ["Sc", "2b", 0.5, 0, 0.1379], ["Ni", "2a", 0, 0, 0.2806], ["Rh", "2b", 0.5, 0, 0.855], ["In", "4c", 0.1956, 0, 0.7092], ["In", "4c", 0.2916, 0, 0.4272]], "relaxed_in": "r²SCAN", "starting_structure": "a calculated one from the Open Quantum Materials Database"}, "values": {"plasma_frequency_eV": 3.84, "rms_fermi_velocity_1e5_m_per_s": 4.53, "resistivity_times_mean_free_path_1e-16_ohm_m2": 16.0, "lowest_plasma_frequency_eV": 3.34, "highest_plasma_frequency_eV": 4.32, "resistivity_times_mean_free_path_along_best_axis_1e-16_ohm_m2": 13.4, "resistivity_times_mean_free_path_along_worst_axis_1e-16_ohm_m2": 19.1}, "ground_state": {"method": "r²SCAN", "program": "dft", "energy_above_hull_meV_per_atom": 39, "magnetic_order": "none"}, "notes_on_the_results": {"notes": ["The plasma frequency is 4.32 eV along b, 3.81 along c and 3.34 along a, with a root mean square of 3.84. On their own k-mesh, these sums have 0.54 states per eV and atom at the Fermi level.", "The resistivity times λ is 13.4 × 10⁻¹⁶ Ω m² along b, 16.5 along c and 19.1 along a, with a harmonic mean of 16.0."]}, "run_times": {"this_property": ["r²SCAN single point with band energies (8 atoms, 288 k-points, bands at 90 k-points): 59 s on 4 vCPUs (Intel Xeon).", "r²SCAN single point with band energies, 6 runs (8 atoms, 288 k-points): from 16 s (bands at 320 k-points) to 54 s (bands at 1,540 k-points) on 16 vCPUs (Intel Xeon), summing to 3.0 min.", "BoltzTraP2, band interpolation and Boltzmann transport, 4 runs (8 atoms, 5 bands): from 4 s (90 irreducible k-points) to 15 s (1,540 irreducible k-points) on 4 vCPUs (Intel Xeon), summing to 30 s.", "Together these used 55 vCPU-minutes."]}}